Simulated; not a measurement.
{"formula": "Ag4HgGe2S7", "space_group": "Cc", "property": "point defect", "of": {"defect": "Ag on Hg's site"}, "method": {"name": "HSE06 supercell at one k-point, with the atoms held where r²SCAN left them after a search in PBEsol, and corrected for its size", "program": "VASP 6.6.1, with our DFT code for the band gap and the permittivities, and pydefect 0.10.1 for the correction", "known_error": "This sort of defect wasn't checked systematically, but donors' levels deeper than 0.1 eV were 0.3 eV from measured ones on average, and anion vacancies' 0.5 eV."}, "notes": ["Charges from +1 to −3 were calculated, in a supercell of 84 atoms whose images lie 10.6 Å apart. There, at one mean-value k-point, away from Γ, VASP relaxed 16 defect structures with PBEsol, and then, with r²SCAN, the best at each charge that the defect held. A relaxation stops, often at its first step in the second functional, once it is predicted to gain under 4 meV more in the first or 8 meV in the second, and that gain is counted. One that runs out of steps may have up to 50 meV left. The size correction (after Kumagai and Oba) uses a static permittivity of 11.6 to 14.5 by axis.", "Where Ag has a partly filled d or f shell, its levels are less sure, since its structures and spins are r²SCAN's, and a hybrid too can misplace such a shell.", "Only the nearest neighbours are listed, so longer bonds may be left out.", "The remaining notes are on the crystal's structure and ground state.", "r²SCAN puts Cu's and Ag's filled d levels too high, so such a compound's gap is typically 0.6 to 1.1 eV too narrow, and can close."], "caution": "Some of these results are doubtful; see the notes after them.", "structure": {"cell": {"a": 17.621, "b": 6.818, "c": 10.585, "beta": 92.79}, "sites": [["Ag", "4a", 0, 0.1067, 0], ["Ag", "4a", 0.0644, 0.2815, 0.3645], ["Ag", "4a", 0.2144, 0.3136, 0.0716], ["Ag", "4a", 0.2775, 0.1711, 0.4555], ["Hg", "4a", 0.4293, 0.1648, 0.186], ["Ge", "4a", 0.1385, 0.179, 0.7119], ["Ge", "4a", 0.3487, 0.3291, 0.7844], ["S", "4a", 0.0495, 0.3299, 0.8215], ["S", "4a", 0.1074, 0.1254, 0.1683], ["S", "4a", 0.1638, 0.3384, 0.5404], ["S", "4a", 0.2439, 0.1703, 0.8556], ["S", "4a", 0.3147, 0.3594, 0.2522], ["S", "4a", 0.3902, 0.1855, 0.6122], ["S", "4a", 0.4342, 0.2882, 0.9418]], "relaxed_in": "r²SCAN", "starting_structure": "a calculated one from the Materials Project"}, "values": {"host_band_gap_eV": 1.62, "stable_charges": [0, -1], "transition_levels": [{"charges": "0/-1", "above_valence_band_eV": null, "below_conduction_band_eV": null}]}, "ground_state": {"method": "r²SCAN", "program": "our DFT code", "energy_above_hull_meV_per_atom": 3, "magnetic_order": "none"}, "notes_on_the_results": {"notes": ["VASP then ran HSE06 on two of the defect's structures and on the perfect cell, with the atoms held. Those are the states that were stable in r²SCAN or might become so, and the hybrid hasn't tested any other charge. The valence-band top is the perfect cell's highest level, moved by r²SCAN's step from its k-point to the true top, and the gap of 1.6 eV is HSE06's by our DFT code. These values leave out spin–orbit coupling, which hardly changes the ground state's gap.", "A carrier that is widely spread in r²SCAN isn't shown to be localised in the hybrid. In so small a cell its exchange with itself and the size correction then make its level too deep, so that isn't settled. In our tests such acceptors came out 0.15 to 0.35 eV deeper than measured.", "As the Fermi level rises through the gap, the defect's charge goes from 0 to −1. (0/−1) isn't settled, and came out 0.16 eV above the valence-band top and 1.46 eV below the conduction-band bottom. No positive state was found to be stable in the gap.", "Counting from the valence-band top, the study from r²SCAN's energies, in the same gap, has (0/−1) shallow, about 0.092 eV from the valence-band top by a hydrogen-like model.", "At a charge of −1, it has 4 S at 2.48 to 2.73 Å, where Hg had 4 S at 2.50 to 2.72 Å. At a charge of 0, with one unpaired electron and 38% of the atoms' spin on two S and two Ag, it has 4 S at 2.46 to 2.73 Å, where Hg had 4 S at 2.50 to 2.72 Å."]}, "run_times": {"this_property": ["Our DFT code, HSE06 single point with band energies (28 atoms, 30 k-points, bands at 3 k-points): 9.1 min on 32 vCPUs (AMD EPYC).", "Our DFT code, r²SCAN single point with band energies (28 atoms, 30 k-points, bands at 4 k-points): 18 s on 16 vCPUs (AMD EPYC).", "Our DFT code, r²SCAN DFPT Γ-point phonons, permittivity and Born charges with their ground state (28 atoms, 45 k-points, 144-point k-mesh for the density and further k-points of its own for the field's response): 14 min on 16 vCPUs (AMD EPYC).", "Our DFT code, r²SCAN DFPT Γ-point phonons with their ground state (28 atoms, 162 k-points): 23 min on 16 vCPUs (AMD EPYC).", "pydefect, finite-size charge corrections, 16 runs: 2 to 3 s each on 4 vCPUs (AMD EPYC), summing to 39 s.", "Its runs, timed or not, include those on the perfect crystal, and the semilocal search for the defect's structures."]}}